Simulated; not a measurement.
{"formula": "Sr2ZnIn8", "space_group": "P4/mmm", "property": "orbital make-up of the electronic states", "method": {"name": "r²SCAN, with Löwdin's projections of the states", "program": "our DFT code", "known_error": "In our tests on 61 crystals, our DFT code and VASP agreed within 0.05 eV on a centre and 1 point on a share nine times in ten, but another choice of orbitals often changes a share by 10 to 60% of itself, and typically moves a centre by 0.1 eV, or by 0.3 for an early metal's d and 0.7 for a metal's p."}, "notes": ["Our DFT code projects the states on free atoms' orbitals, made orthogonal by Löwdin's method, and our own script averages over energy, so counts and shares are approximate.", "A shell's centre is the mean energy of the middle 80% of its filled states, over all its element's atoms, and its marks are the means around their 10% and 90% points. Its count includes its share of the bonds, so a formally empty shell has one too.", "In our tests against measurement (in arXiv:1505.05245 and arXiv:2007.11150), r²SCAN put the d states of Zn and Cd 1.6 to 3.2 eV too high.", "Energies are from the Fermi level, and states are counted down to −17 eV. A shell may have gaps between its marks, so its centre is a mean and needn't be a level. Weight in a distant band can pull a mark far out, and the centre too.", "Densities of states are of both spins, and are converged to about 5%, except beside narrow peaks and in dips. Those at the Fermi level are averaged over about 0.1 eV, so beside a steep edge they take in its tail.", "The rest of the states lies in shells that aren't named, such as most elements' outer s, or in no orbital, as between the atoms. Most metals' empty p shells aren't projected on, so their neighbours' counts and shares take in part of that weight.", "The empty d shell of Sr is projected on for the shares, and not for the counts.", "The d shell of Sr is wide enough to take in part of the neighbours' states, so its weight at the Fermi level can be too high.", "These states are calculated without spin–orbit coupling, which would split In 5p."], "structure": {"cell": {"a": 4.901, "c": 12.328}, "sites": [["Sr", "2g", 0, 0, 0.3091], ["Zn", "1a", 0, 0, 0], ["In", "2e", 0, 0.5, 0.5], ["In", "2h", 0.5, 0.5, 0.2941], ["In", "4i", 0, 0.5, 0.1233]], "relaxed_in": "r²SCAN", "starting_structure": "a guess, made by putting other elements into a known structure and scaling its cell"}, "values": {"filled_shells": {"Zn 3d": {"electrons_per_atom": 9.9, "centre_eV": -7.75, "lower_mark_eV": -7.9, "upper_mark_eV": -7.6}, "In 5s": {"electrons_per_atom": 1.3, "centre_eV": -5.07, "lower_mark_eV": -7.9, "upper_mark_eV": -1.7}, "In 5p": {"electrons_per_atom": 2.1, "centre_eV": -2.65, "lower_mark_eV": -6.7, "upper_mark_eV": -0.5}}, "states_at_the_fermi_level_per_eV_per_atom": 0.45, "mean_states_per_eV_per_atom_in_ranges_from_the_fermi_level": {"−1.5 to 0 eV": 0.47, "−0.3 to 0 eV": 0.43, "0 to 0.3 eV": 0.43, "0 to 1.5 eV": 0.42}, "shares_at_the_fermi_level_percent": {"In 5p": 60, "Sr 4d": 19, "In 5s": 17, "the rest": 5}, "states_at_the_fermi_level_per_eV_per_atom_of_its_element": {"Sr 4d": 0.46, "Zn 3d": 0.014, "In 5s": 0.1, "In 5p": 0.37}}, "ground_state": {"method": "r²SCAN", "program": "our DFT code", "energy_above_hull_meV_per_atom": 92, "magnetic_order": "none"}, "notes_on_the_results": {"notes": ["Within 1.5 eV of the Fermi level the density of states, per eV and atom and averaged over about 0.1 eV, is highest (0.57) at −1.25 eV. Within 1.5 eV of the Fermi level it is lowest (0.33) at +0.55 eV."]}, "run_times": {"this_property": ["Our DFT code, r²SCAN single point with density of states, 2 runs (11 atoms, 147 k-points, 1,176-point k-mesh for the density of states): 35 to 52 s each on 16 vCPUs (Intel Xeon).", "Of these, the runs added for the analysis of the shells (methods run: r²SCAN) used 9.3 vCPU-minutes.", "Of these, the runs added for the analysis of the Fermi level (methods run: r²SCAN) used 14 vCPU-minutes.", "A calculation may also rest on runs that weren't added for it."]}}